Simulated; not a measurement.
{"property": "capture of carriers at a defect's level", "host": "wurtzite AlN", "formula": "AlN", "space_group": "P6_3mc", "defect": "an interstitial C", "symbol": "C_i", "level": "(0/-1)", "series": ["Capture at the levels of C_i in wurtzite AlN", "Capture at the (0/-1) level of C_i in wurtzite AlN, alone and with a neighbouring defect", "Capture at the (0/-1) level of interstitials in wurtzite AlN", "Capture at the (0/-1) level of interstitial C, in several hosts"], "method": "Every value is calculated by DFT, and not measured, in our plane-wave PAW DFT code. Each is under its method's name: the screened hybrid HSE06; DD-r²SCAN, which is r²SCAN with a share of 1/ε∞ = 0.236 of unscreened exact exchange; the middle-range hybrid HISS; or plain r²SCAN, whose gap is too narrow. The cell has 160 sites, on r²SCAN's lattice, with one mean-value k-point and smooth cutoffs centred on 480 eV (HSE06 and HISS) and 510 eV (DD-r²SCAN and r²SCAN). Each charge's start came from a search of many sites, shapes and spins in r²SCAN and HSE06. HSE06 relaxed those starts. To find two states that a downhill path joins, one charge's structure is then given the other charge and relaxed. Each method relaxed both states at those spins, and followed each along the line through the minima, with closed shells kept unpolarised. Lower electronic states were searched for at both minima's structures, and not at the other points. The points take a looser SCF tolerance than the default, which moved a test's energy by under 0.2 meV. Where the carrier leaves its orbital on the defect, the difference of the two curves is extended as a straight line. Levels have Kumagai and Oba's correction (Phys. Rev. B 89, 195205), and count from that method's own band edges. The ions beyond the cell are added, as a second vibration that a point charge displaces, to the relaxation energies, Huang–Rhys factors, light, barriers and cross-sections. Cross-sections follow Alkauskas, Yan and Van de Walle (Phys. Rev. B 90, 075202), on each method's anharmonic curves. All take HSE06's electron–phonon coupling with the bands within 26 meV of the edge, uncorrected for the cell's charge, and a point charge's Sommerfeld factor at HSE06's harmonic mean mass. That analysis is by our own code. There is no spin–orbit coupling, dispersion term, vibrational entropy or narrowing of the gap by vibrations.", "lab_check": {"result": "This kind missed most of the marks that were set before it was compared with measurements. Only its levels passed. The figures are HSE06's, mostly for Si, Ge and GaN, and no gate oxide or silicon nitride was checked.", "levels": "Passed in HSE06 and DD-r²SCAN, and missed in the other two. 55 of 57 were found, and missed by 0.13 eV on average (10% of the gap), and by up to 0.67. DD-r²SCAN's missed by 0.13, HISS's by 0.18 and r²SCAN's by 0.28. Differences within a host missed by 0.14 eV, which is 90% of their mean size, though those over 0.2 eV had the right sign in 93% of pairs. The only three in oxides (Ga₂O₃ and ZnO) were all about 0.4 eV too shallow (34 to 71% of their depth). HSE06's gaps of GaN and AlN are 8% too narrow, and the other hybrids' 5 to 16% too wide. Oxides' gaps may be further off.", "relaxation_energies": "Missed. 20 were too large by 0.17 eV on average (53% of the measured mean), as an offset and not a factor, and the other hybrids' were larger still. In GaN about 0.07 eV of that comes from how the measured ones are defined. Changes within a host were good to 28%, and those over 0.1 eV had the right sign in 96% of pairs. Ten phonon energies were 37% too low, largely as they leave out the ions beyond the cell.", "light": "Missed. All 16 energies were too low, by 0.45 eV on average (17%; DD-r²SCAN's missed by 12% and HISS's by 11%) and by up to 1.3 in ZnO, though changes over 0.2 eV within a host all had the right sign. Ten widths in GaN were within 11% on average, but their order was unreliable.", "cross_sections": "Missed badly. 30 of 44 got a value. The 16 that release under three times their relaxation energy were off by a median factor of 10, and by up to 10⁵. The other 14 were off by a median factor of about 6,000, and by up to 10¹⁰ or more, nearly all too low, as were all 7 at attractive centres.", "barriers": "Missed. The cross-sections' own had a value for only 11, which missed by 0.02 eV on average, or as much as their size. Of the 16 classical barriers on the curves, 8 were under 0.1 eV, and the rest were 0.12 to 2.3 eV. So a high barrier or a small cross-section here doesn't show that the real capture is slow."}, "known_error": "A random sample, of 69 levels of 25 defects, was repeated in HSE06 in a cell about twice as large, at one k-point. In gaps over 2 eV the levels moved by 0.3% of the gap on average, the relaxation energies by 1.5% of their mean and the barriers by 5% of theirs. In narrower gaps those were 1.3%, 7% and 27%, the last mostly in a few cases. Cross-sections typically moved under twofold, but at worst by over 10⁵ (in Ge). By the later, fuller set of those repeats, about one in nine distances between the minima, and one in seven Huang–Rhys factors, moved by 10% or more. Searching 26 crossings in all coordinates changed their barriers by about 20% of their mean, and lowered 5 by over 0.1 eV. In a small cell, VASP's HSE06 repeated 172 sums of the two relaxation energies to 0.3% of their mean in the wider gaps, and to 0.5% in the narrower. In one more it ended in another electronic state, and was 55% higher. A barrier that rests on an extended curve is rough. Searching 47 defects again, with three times the random moves, found a state that was over 0.1 eV lower at 5 of their 154 stable charges (3%), all in oxides.", "definitions": "Q is the mass-weighted distance along the straight line from the higher charge's minimum (x = 0) to the lower's (x = 1). A charge's relaxation energy is its energy at the other's structure above its own minimum. Its phonon energy is from the cell's curvature along Q about that minimum, and its Huang–Rhys factor counts the phonons in its relaxation. A barrier on the curves is the least classical energy at which the two states meet, with the carrier at its band's edge. Tunnelling or a crossing off the line can make a real activation energy far lower, and a repulsive centre's field adds to it. Marcus's is (released − λ)²/4λ, for the mean relaxation energy λ, where the two are within twofold. A capture is inverted if it releases more than the final charge's relaxation energy. Light's energies are vertical ones, between the level and that band's edge. They're given where they lie in the gap and both charges keep the carrier on the defect, and don't show that it glows. A width is at half height, for a Gaussian. It takes one vibration along the line for all those in the cell, and so is narrower than they would give wherever soft and stiff ones both take part. A cross-section is for direct capture by many phonons alone, into one final structure, and is the coefficient over √(3kT/m), with the density-of-states mass. It leaves out capture through excited or hydrogen-like states, other vibrations, Auger capture and light, so a real one can be far larger. The carrier is taken to be in its band, though many oxides trap holes by themselves. A host's atom between the sites, with an empty site beside it, has sometimes just swung aside by about 1 Å, with its bonds whole. A small v is a vacancy.", "notes_with_values_in_HSE06_unless_they_name_another_method": ["Some of these results are doubtful; see the notes after them."], "band_gap_eV": {"HSE06": 5.59, "DD-r²SCAN": 6.65, "HISS": 6.62, "r²SCAN": 4.91}, "level_above_valence_band_eV": {"HSE06": 3.59, "DD-r²SCAN": 4.16, "HISS": 4.1, "r²SCAN": 3.08}, "distance_between_the_minima_u½Å": {"HSE06": 1.87, "DD-r²SCAN": 1.88, "HISS": 1.9, "r²SCAN": 1.84}, "longest_move_of_an_atom_Å": {"HSE06": 0.27, "DD-r²SCAN": 0.28, "HISS": 0.28, "r²SCAN": 0.28}, "part_of_each_relaxation_energy_from_ions_beyond_the_cell_eV": 0.2, "states": [{"charge": 0, "net_spin_μB": 2, "structure_in_HSE06": "One C lies 0.51 Å from a 4-fold site of N, with 1 N at 1.31 Å and 2 Al at 1.89 to 1.94 Å. Of the host's other atoms, these have drawn apart: Al–N from 1.90 to 2.92 Å and N–Al from 1.89 to 2.53 Å.", "relaxation_energy_eV": {"HSE06": 1.06, "DD-r²SCAN": 1.12, "HISS": 1.16, "r²SCAN": 1.02}, "phonon_energy_meV": {"HSE06": 44, "DD-r²SCAN": 45, "HISS": 47, "r²SCAN": 43}, "Huang_Rhys_factor": {"HSE06": 21.0, "DD-r²SCAN": 22.0, "HISS": 22.0, "r²SCAN": 21.0}}, {"charge": -1, "net_spin_μB": 1, "structure_in_HSE06": "One N lies between the sites, with 1 C at 1.41 Å and 3 Al at 1.78 to 1.96 Å. One C lies 0.41 Å from a 4-fold site of N, with 1 N at 1.41 Å and 3 Al at 1.87 to 2.32 Å. Those two atoms are 1.41 Å apart.", "relaxation_energy_eV": {"HSE06": 1.17, "DD-r²SCAN": 1.25, "HISS": 1.28, "r²SCAN": 1.15}, "phonon_energy_meV": {"HSE06": 57, "DD-r²SCAN": 59, "HISS": 59, "r²SCAN": 58}, "Huang_Rhys_factor": {"HSE06": 19.0, "DD-r²SCAN": 20.0, "HISS": 20.0, "r²SCAN": 18.0}}], "electron_capture": {"reaction": "C_i(0) + e⁻ → C_i(-1)", "centre": "neutral", "energy_released_eV": {"HSE06": 2.0, "DD-r²SCAN": 2.48, "HISS": 2.52, "r²SCAN": 1.83}, "barrier_on_the_curves_eV": {"HSE06": 0.17, "DD-r²SCAN": 0.37, "HISS": 0.37, "r²SCAN": 0.11}, "Marcus's_barrier_eV": {"HSE06": 0.18, "DD-r²SCAN": 0.35, "HISS": 0.35, "r²SCAN": 0.13}, "emitted_light_eV": {"HSE06": 0.83, "DD-r²SCAN": 1.23, "HISS": 1.24, "r²SCAN": 0.68}, "its_width_at_0_K_eV": {"HSE06": 0.59, "DD-r²SCAN": 0.61, "HISS": 0.62}, "absorbed_light_that_frees_the_carrier_eV": {"HSE06": 3.06, "DD-r²SCAN": 3.6, "HISS": 3.68, "r²SCAN": 2.85}, "doubts_on_the_cross_section": "With the coupling at C_i(0) instead, HSE06 gives 2e-19 cm².", "direct_multiphonon_cross_section_at_300_K_cm²": {"HSE06": 1.2e-17, "DD-r²SCAN": 3.2e-19, "HISS": 3.1e-19, "r²SCAN": 3.5e-17}, "its_range_among_the_hybrids_in_decades": 1.6, "in_HSE06": {"coupling_eV_per_u½Å": 0.01, "coupling_taken_at": "C_i(-1)", "Sommerfeld_factor_at_300_K": 1.0, "coefficient_at_300_K_cm³_per_s": 2.5e-10, "cross_section_cm²": {"150 K": 9.2e-18, "450 K": 1.8e-17}, "its_activation_energy_near_300_K_eV": 0.02}}, "hole_capture": {"reaction": "C_i(-1) + h⁺ → C_i(0)", "centre": "attractive", "energy_released_eV": {"HSE06": 3.59, "DD-r²SCAN": 4.16, "HISS": 4.1, "r²SCAN": 3.08}, "barrier_on_the_curves_eV": {"HSE06": "over 2.5", "DD-r²SCAN": "over 2.5", "HISS": "over 2.5", "r²SCAN": 1.95}, "Marcus's_barrier_eV": {"HSE06": 1.37, "DD-r²SCAN": 1.87, "HISS": 1.7, "r²SCAN": 0.92}, "emitted_light_eV": {"HSE06": 2.53, "DD-r²SCAN": 3.05, "HISS": 2.94, "r²SCAN": 2.06}, "its_width_at_0_K_eV": {"HSE06": 0.57, "DD-r²SCAN": 0.59, "HISS": 0.6, "r²SCAN": 0.56}, "absorbed_light_that_frees_the_carrier_eV": {"HSE06": 4.76, "DD-r²SCAN": 5.42, "HISS": 5.38, "r²SCAN": 4.23}, "doubts_on_the_cross_section": "In HSE06 the capture releases over three times its relaxation energy, where one vibration gives far too little, and other routes usually take over. An attractive centre often captures much faster through its hydrogen-like states.", "direct_multiphonon_cross_section_at_300_K_cm²": {"HSE06": "under 1e-24", "DD-r²SCAN": "under 1e-24", "HISS": "under 1e-24", "r²SCAN": 3.2e-22}, "in_HSE06": {"coupling_eV_per_u½Å": 0.043, "coupling_taken_at": "C_i(0)", "Sommerfeld_factor_at_300_K": 16.0}}, "agreement_between_methods": {"the_level_lies": {"in the gap's upper half": "HSE06, DD-r²SCAN, HISS and r²SCAN"}, "the_lower_barrier_on_the_curves_is": {"the electron's": "HSE06, DD-r²SCAN, HISS and r²SCAN"}, "the_electron's_capture_is": {"inverted": "HSE06, DD-r²SCAN, HISS and r²SCAN"}, "the_hole's_capture_is": {"inverted": "HSE06, DD-r²SCAN, HISS and r²SCAN"}, "range_of_λ_among_the_hybrids_as_percent_of_its_mean": 9}, "atoms_in_HSE06": {"orbital_that_takes_the_carrier": "By Löwdin's projections at x = 0.5 and one k-point, which can make like atoms differ, it has 34% on C1 (mostly p), 32% on N1 (mostly p), 7% on Al2 (mostly p) and 5% on Al1 (mostly p), and 1% on the half of the atoms that is furthest from the defect.", "bonds_and_near_distances_that_change_most_Å_from_0_to_-1": ["N1–Al4 2.385 → 1.964", "Al3–C1 2.463 → 2.317", "Al4–N3 1.955 → 2.068", "N1–C1 1.314 → 1.413", "Al2–C1 1.936 → 1.880", "Al4–N2 1.921 → 1.963"], "columns": "atom | place at x = 0, in Å from the defect's middle | move to x = 1, in Å | moments at x = 0 and 1, in μB | Bader charges likewise", "nearest_atoms": ["C1 | 0.00 0.00 0.00 | 0.04 0.01 0.12 | 0.77 0.44 | -0.67 -1.22", "N1 | 0.71 -0.46 1.00 | -0.02 -0.02 0.27 | 0.50 0.17 | -1.86 -2.02", "Al1 | 0.25 -0.17 -1.87 | 0.05 -0.02 0.15 | 0.12 0.06 | 2.47 2.45", "Al2 | -1.46 0.82 0.97 | 0.02 0.00 -0.02 | 0.12 0.04 | 2.46 2.45", "Al3 | 2.06 0.77 1.10 | -0.05 -0.03 -0.01 | 0.05 0.04 | 2.49 2.49", "Al4 | 0.34 -0.23 3.34 | 0.01 -0.01 -0.15 | 0.03 0.01 | 2.49 2.50", "N2 | 0.30 -2.11 2.98 | -0.01 -0.08 0.04 | 0.02 0.01 | -2.47 -2.47", "N3 | 0.30 -0.20 5.30 | 0.00 0.00 -0.04 | 0.00 0.00 | -2.47 -2.47"]}, "curves_in_HSE06": {"columns": "x | Q in u½Å | the cell's energy in eV above its own minimum, of C_i(0) | of C_i(-1). Brackets mark a point that the curve leaves out, as one charge's electrons are changing their state there or before it, and a dash one that wasn't obtained.", "points": ["-1.76 | -3.30 | 2.595 | (5.292)", "-1.30 | -2.43 | 1.401 | 4.113", "-0.85 | -1.60 | 0.604 | 2.864", "-0.41 | -0.78 | 0.141 | 1.792", "0.00 | 0.00 | 0.000 | 0.975", "0.25 | 0.47 | 0.051 | 0.583", "0.50 | 0.94 | 0.205 | 0.279", "0.75 | 1.40 | 0.469 | 0.076", "1.00 | 1.87 | 0.860 | 0.000", "1.35 | 2.52 | 1.684 | 0.190", "1.60 | 3.00 | 2.581 | 0.649", "1.84 | 3.44 | 3.772 | 1.457", "2.06 | 3.85 | 5.304 | 2.668"]}, "repeats": {"HSE06_in_72_sites_at_one_k_point": {"level_above_valence_band_eV": 3.52, "distance_u½Å": 1.62, "relaxation_energies_eV": [1.03, 1.12], "barriers_eV": {"electron": 0.23, "hole": 2.44}, "sum_of_that_cell's_own_two_relaxation_energies_at_those_structures_eV": {"HSE06 in our DFT code": 1.63, "HSE06 in VASP 6.6.1, at 600 eV": 1.634, "the RPA on HSE06's orbitals, in our DFT code, for which one k-point is rough, above all in a narrow gap": 1.669}}, "HSE06_in_320_sites_at_one_k_point": {"level_above_valence_band_eV": 3.59, "distance_u½Å": 1.91, "relaxation_energies_eV": [1.06, 1.2], "barriers_eV": {"electron": 0.16, "hole": "over 2.5"}, "cross_sections_at_300_K_cm²": {"electron": 4.8e-17, "hole": "under 1e-24"}}}, "host_crystal": {"primitive_cell_Å": ["3.1071 0.0000 0.0000", "-1.5536 2.6908 0.0000", "0.0000 0.0000 4.9789"], "supercell_matrix": [[-4, 0, 0], [1, -2, 2], [2, 5, 0]], "nearest_image_Å": 12.4, "means_over_directions_in_r²SCAN": {"optical_permittivity": 4.24, "static_permittivity": 8.23, "mean_longitudinal_optical_phonon_meV": 113}, "masses_of_one_band_and_valley_in_HSE06": {"electron": {"density_of_states": 0.3, "harmonic_mean": 0.3}, "hole": {"density_of_states": 1.6, "harmonic_mean": 0.64}}}, "notes_on_the_results": {"notes_with_values_in_HSE06_unless_they_name_another_method": ["This C_i(0) lies 0.03 eV above the lowest that was found at that charge. The level between the two charges' lowest states is at 3.62 eV from the valence band's edge.", "In the search for starts C_i(0) had another spin within 0.1 eV, so its spin is undecided."]}, "run_times": ["HSE06 relaxation and search for lower electronic states in our DFT code, 3 runs (161 atoms): 19 to 24 s each on one H200.", "HSE06 in our DFT code: both charges' relaxations, the points of both curves, and the searches for lower electronic states, 2 runs (73 to 161 atoms): 119 to 149 s each on one H200.", "HSE06 relaxation of the perfect supercell, and band edges in the primitive cell, in our DFT code, 3 runs (72 to 320 atoms): 11 to 24 s each on one H200.", "HSE06 electron–phonon couplings with the band edges in our DFT code, 2 runs (161 to 321 atoms): 99 to 280 s each on one H200.", "DD-r²SCAN in our DFT code: both charges' relaxations, the points of both curves, and the searches for lower electronic states (161 atoms): 156 s on one H200.", "DD-r²SCAN relaxation of the perfect supercell, and band edges in the primitive cell, in our DFT code (160 atoms): 17 s on one H200.", "HISS in our DFT code: both charges' relaxations, the points of both curves, and the searches for lower electronic states (161 atoms): 259 s on one H200.", "HISS relaxation of the perfect supercell, and band edges in the primitive cell, in our DFT code (160 atoms): 34 s on one H200.", "r²SCAN in our DFT code: both charges' relaxations, the points of both curves, and the searches for lower electronic states (161 atoms): 486 s on 32 vCPUs (AMD EPYC).", "r²SCAN relaxation of the perfect supercell, and band edges in the primitive cell, in our DFT code (160 atoms): 12 s on one H200.", "HSE06 in our DFT code: both charges' relaxations, the points of both curves, and the searches for lower electronic states (321 atoms): 331 s on one H100.", "two points in the RPA on HSE06's orbitals in our DFT code, in the small cell (73 atoms): 124 s on one H200.", "two points in the RPA on HSE06's orbitals in our DFT code, in the small cell (73 atoms): 125 s on one H100."]}